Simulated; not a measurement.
{"material": "amorphous BYO₃ on GaN", "family": "amorphous insulators on GaN and silicon carbide", "design": {"channel": "GaN", "host": "Y", "guest": "B", "share": 0.5, "nitrogen": 0}, "what": "one periodic stack of amorphous BYO₃ and GaN(0001), with two interfaces", "formula": "Ga120Y24B24H18N120O81", "method": "Quenched from the melt with the learned potential PET-MAD, and partly relaxed in r²SCAN with the channel's inner planes held. The barriers use this stack's line-up, HSE06 edges for the channel, and dielectric-dependent PBE0 edges for the vibrating glass. The channel is two mirrored halves, whose backs are capped with hydrogen and face each other across a gap.", "check_against_measurements": {"summary": "Barriers for holes were compared with 18 photoemission values from three groups, mostly of simple oxides on GaN. A change of insulator within one group's values was 0.63 eV off, against 1.03 eV for predicting no change, but among the metal oxides alone it was hardly better than predicting no change. Barriers for electrons failed the same check (1.6 eV off, no better than no change), and oxynitrides, the interface's own dipole and the other properties are unchecked.", "properties": {"barrier for holes": {"bar": "missed, with an error in a change of 0.63 eV, where 0.5 was allowed and predicting no change gives 1.03", "least_change_taken_as_resolved": "0.65 eV"}}, "failed": {"barrier for electrons": "an error in a change of 1.63 eV, against a bar of 0.50 and 1.60 for predicting no change"}}, "known_limit": "Against 12 measured cases on GaN and SiC, ten of this method's conduction edges were within about 0.8 eV, as often high as low. MgO's was about 3 eV too low, and that of an oxide of Al and Ti 1.5 eV too high. So a change in the barrier for electrons between insulators was no better than predicting none.", "caveats": ["By our own rule, a cell is partly crystallised if its cations' strongest Bragg peak is over half a perfect crystal's. Glassy ones have 0.15 to 0.4 of it, and some lie between.", "The hybrid's gaps of these glasses can miss those of real films by about 2 eV either way. Silica's is 9.9 eV against a measured 8.9 (Afanas'ev and Stesmans, 2000), and MgO's barriers on GaN are 2.3 eV for holes and 0.1 for electrons, against a measured 1.2 and 2.8 (Supardan and colleagues, 2019)."], "quench_ps": 13.8, "partly_crystallised": false, "strongest_bragg_peak_of_the_cations": 0.148, "barriers_ev": {"electrons": 2.457, "holes": 1.585}, "r2scan_gap_at_one_k_point_ev": 2.36, "largest_force_left_ev_angstrom": 0.256, "structure_from_learned_potential": {"lattice_angstrom": [[9.567, 5.524, 0.0], [-9.567, 5.524, 0.0], [0.0, 0.0, 46.381]], "sites_fractional": [["Ga", 0.005, 0.4936, 0.607], ["Ga", 0.1595, 0.8219, 0.6054], ["Ga", 0.0004, 0.999, 0.598], ["Ga", 0.1694, 0.3373, 0.605], ["Ga", 0.3339, 0.662, 0.6046], ["Ga", 0.3372, 0.1672, 0.6042], ["Ga", 0.4976, 0.5, 0.6031], ["Ga", 0.664, 0.8288, 0.6062], ["Ga", 0.4898, 0.9939, 0.6041], ["Ga", 0.6709, 0.3283, 0.6063], ["Ga", 0.8265, 0.6661, 0.6062], ["Ga", 0.8286, 0.1642, 0.6047], ["N", 0.1667, 0.6613, 0.5912], ["N", 0.3227, 0.9942, 0.5904], ["N", 0.168, 0.1681, 0.5916], ["N", 0.3318, 0.4976, 0.5889], ["N", 0.4993, 0.8309, 0.591], ["N", 0.5061, 0.3343, 0.5917], ["N", 0.6642, 0.6654, 0.5905], ["N", 0.8321, 0.9982, 0.5916], ["N", 0.6603, 0.1598, 0.5906], ["N", 0.8365, 0.5001, 0.5933], ["N", 0.9961, 0.8297, 0.5909], ["N", 0.9982, 0.327, 0.5912], ["Ga", 0.1668, 0.6655, 0.5492], ["Ga", 0.3318, 0.9988, 0.5488], ["Ga", 0.1686, 0.1689, 0.5484], ["Ga", 0.3333, 0.5003, 0.5481], ["Ga", 0.4997, 0.8327, 0.5492], ["Ga", 0.502, 0.334, 0.5492], ["Ga", 0.6667, 0.6668, 0.5489], ["Ga", 0.8312, 0.9997, 0.5485], ["Ga", 0.6654, 0.166, 0.5489], ["Ga", 0.834, 0.4999, 0.5503], ["Ga", 0.9996, 0.831, 0.5484], ["Ga", 0.0, 0.3332, 0.5492], ["N", 0.0, 0.5, 0.5351], ["N", 0.1667, 0.8333, 0.5351], ["N", 0.0, 0.0, 0.5351], ["N", 0.1667, 0.3333, 0.5351], ["N", 0.3333, 0.6667, 0.5351], ["N", 0.3333, 0.1667, 0.5351], ["N", 0.5, 0.5, 0.5351], ["N", 0.6667, 0.8333, 0.5351], ["N", 0.5, 0.0, 0.5351], ["N", 0.6667, 0.3333, 0.5351], ["N", 0.8333, 0.6667, 0.5351], ["N", 0.8333, 0.1667, 0.5351], ["Ga", 0.0, 0.5, 0.4929], ["Ga", 0.1667, 0.8333, 0.4929], ["Ga", 0.0, 0.0, 0.4929], ["Ga", 0.1667, 0.3333, 0.4929], ["Ga", 0.3333, 0.6667, 0.4929], ["Ga", 0.3333, 0.1667, 0.4929], ["Ga", 0.5, 0.5, 0.4929], ["Ga", 0.6667, 0.8333, 0.4929], ["Ga", 0.5, 0.0, 0.4929], ["Ga", 0.6667, 0.3333, 0.4929], ["Ga", 0.8333, 0.6667, 0.4929], ["Ga", 0.8333, 0.1667, 0.4929], ["N", 0.1667, 0.6667, 0.4791], ["N", 0.3333, 1.0, 0.4791], ["N", 0.1667, 0.1667, 0.4791], ["N", 0.3333, 0.5, 0.4791], ["N", 0.5, 0.8333, 0.4791], ["N", 0.5, 0.3333, 0.4791], ["N", 0.6667, 0.6667, 0.4791], ["N", 0.8333, 1.0, 0.4791], ["N", 0.6667, 0.1667, 0.4791], ["N", 0.8333, 0.5, 0.4791], ["N", 0.0, 0.8333, 0.4791], ["N", 1.0, 0.3333, 0.4791], ["Ga", 0.1667, 0.6667, 0.4369], ["Ga", 0.3333, 1.0, 0.4369], ["Ga", 0.1667, 0.1667, 0.4369], ["Ga", 0.3333, 0.5, 0.4369], ["Ga", 0.5, 0.8333, 0.4369], ["Ga", 0.5, 0.3333, 0.4369], ["Ga", 0.6667, 0.6667, 0.4369], ["Ga", 0.8333, 1.0, 0.4369], ["Ga", 0.6667, 0.1667, 0.4369], ["Ga", 0.8333, 0.5, 0.4369], ["Ga", 0.0, 0.8333, 0.4369], ["Ga", 1.0, 0.3333, 0.4369], ["N", 0.0, 0.5, 0.4231], ["N", 0.1667, 0.8333, 0.4231], ["N", 0.0, 0.0, 0.4231], ["N", 0.1667, 0.3333, 0.4231], ["N", 0.3333, 0.6667, 0.4231], ["N", 0.3333, 0.1667, 0.4231], ["N", 0.5, 0.5, 0.4231], ["N", 0.6667, 0.8333, 0.4231], ["N", 0.5, 0.0, 0.4231], ["N", 0.6667, 0.3333, 0.4231], ["N", 0.8333, 0.6667, 0.4231], ["N", 0.8333, 0.1667, 0.4231], ["Ga", 0.0, 0.5, 0.3809], ["Ga", 0.1667, 0.8333, 0.3809], ["Ga", 0.0, 0.0, 0.3809], ["Ga", 0.1667, 0.3333, 0.3809], ["Ga", 0.3333, 0.6667, 0.3809], ["Ga", 0.3333, 0.1667, 0.3809], ["Ga", 0.5, 0.5, 0.3809], ["Ga", 0.6667, 0.8333, 0.3809], ["Ga", 0.5, 0.0, 0.3809], ["Ga", 0.6667, 0.3333, 0.3809], ["Ga", 0.8333, 0.6667, 0.3809], ["Ga", 0.8333, 0.1667, 0.3809], ["N", 0.1667, 0.6667, 0.3671], ["N", 0.3333, 1.0, 0.3671], ["N", 0.1667, 0.1667, 0.3671], ["N", 0.3333, 0.5, 0.3671], ["N", 0.5, 0.8333, 0.3671], ["N", 0.5, 0.3333, 0.3671], ["N", 0.6667, 0.6667, 0.3671], ["N", 0.8333, 1.0, 0.3671], ["N", 0.6667, 0.1667, 0.3671], ["N", 0.8333, 0.5, 0.3671], ["N", 0.0, 0.8333, 0.3671], ["N", 1.0, 0.3333, 0.3671], ["H", 0.3333, 1.0, 0.3452], ["H", 0.1667, 0.1667, 0.3452], ["H", 0.3333, 0.5, 0.3452], ["H", 0.5, 0.8333, 0.3452], ["H", 0.6667, 0.6667, 0.3452], ["H", 0.6667, 0.1667, 0.3452], ["H", 0.8333, 0.5, 0.3452], ["H", 0.0, 0.8333, 0.3452], ["H", 1.0, 0.3333, 0.3452], ["Ga", 0.0232, 0.5059, 0.0], ["Ga", 0.1689, 0.8381, 0.0024], ["Ga", 0.0073, 0.0094, 0.9996], ["Ga", 0.1681, 0.3577, 0.0004], ["Ga", 0.3259, 0.6641, 0.9924], ["Ga", 0.3331, 0.1735, 0.9998], ["Ga", 0.5119, 0.5094, 0.0003], ["Ga", 0.6678, 0.8354, 0.0075], ["Ga", 0.4987, 0.0035, 0.0003], ["Ga", 0.6714, 0.3356, 0.9985], ["Ga", 0.8413, 0.6731, 0.9999], ["Ga", 0.8291, 0.1648, 0.9997], ["N", 0.1772, 0.6774, 0.015], ["N", 0.3344, 0.0079, 0.0142], ["N", 0.1702, 0.1827, 0.0128], ["N", 0.3474, 0.5118, 0.0125], ["N", 0.498, 0.8334, 0.0124], ["N", 0.5034, 0.3387, 0.0129], ["N", 0.6749, 0.6716, 0.0157], ["N", 0.8377, 0.001, 0.0141], ["N", 0.6647, 0.1675, 0.0142], ["N", 0.8449, 0.5046, 0.0111], ["N", 0.0026, 0.8407, 0.0142], ["N", 0.9918, 0.328, 0.0153], ["Ga", 0.1687, 0.6675, 0.0561], ["Ga", 0.3335, 0.0011, 0.0561], ["Ga", 0.1676, 0.1696, 0.0554], ["Ga", 0.3356, 0.5027, 0.055], ["Ga", 0.4963, 0.8321, 0.0556], ["Ga", 0.5004, 0.3338, 0.0554], ["Ga", 0.6675, 0.6657, 0.0573], ["Ga", 0.8359, 0.002, 0.0566], ["Ga", 0.6666, 0.167, 0.0558], ["Ga", 0.8355, 0.5002, 0.0547], ["Ga", 0.0001, 0.8341, 0.056], ["Ga", 0.9988, 0.3324, 0.0565], ["N", 0.0, 0.5, 0.0698], ["N", 0.1667, 0.8333, 0.0698], ["N", 0.0, 0.0, 0.0698], ["N", 0.1667, 0.3333, 0.0698], ["N", 0.3333, 0.6667, 0.0698], ["N", 0.3333, 0.1667, 0.0698], ["N", 0.5, 0.5, 0.0698], ["N", 0.6667, 0.8333, 0.0698], ["N", 0.5, 0.0, 0.0698], ["N", 0.6667, 0.3333, 0.0698], ["N", 0.8333, 0.6667, 0.0698], ["N", 0.8333, 0.1667, 0.0698], ["Ga", 0.0, 0.5, 0.112], ["Ga", 0.1667, 0.8333, 0.112], ["Ga", 0.0, 0.0, 0.112], ["Ga", 0.1667, 0.3333, 0.112], ["Ga", 0.3333, 0.6667, 0.112], ["Ga", 0.3333, 0.1667, 0.112], ["Ga", 0.5, 0.5, 0.112], ["Ga", 0.6667, 0.8333, 0.112], ["Ga", 0.5, 0.0, 0.112], ["Ga", 0.6667, 0.3333, 0.112], ["Ga", 0.8333, 0.6667, 0.112], ["Ga", 0.8333, 0.1667, 0.112], ["N", 0.1667, 0.6667, 0.1258], ["N", 0.3333, 1.0, 0.1258], ["N", 0.1667, 0.1667, 0.1258], ["N", 0.3333, 0.5, 0.1258], ["N", 0.5, 0.8333, 0.1258], ["N", 0.5, 0.3333, 0.1258], ["N", 0.6667, 0.6667, 0.1258], ["N", 0.8333, 1.0, 0.1258], ["N", 0.6667, 0.1667, 0.1258], ["N", 0.8333, 0.5, 0.1258], ["N", 0.0, 0.8333, 0.1258], ["N", 1.0, 0.3333, 0.1258], ["Ga", 0.1667, 0.6667, 0.168], ["Ga", 0.3333, 1.0, 0.168], ["Ga", 0.1667, 0.1667, 0.168], ["Ga", 0.3333, 0.5, 0.168], ["Ga", 0.5, 0.8333, 0.168], ["Ga", 0.5, 0.3333, 0.168], ["Ga", 0.6667, 0.6667, 0.168], ["Ga", 0.8333, 1.0, 0.168], ["Ga", 0.6667, 0.1667, 0.168], ["Ga", 0.8333, 0.5, 0.168], ["Ga", 0.0, 0.8333, 0.168], ["Ga", 1.0, 0.3333, 0.168], ["N", 0.0, 0.5, 0.1818], ["N", 0.1667, 0.8333, 0.1818], ["N", 0.0, 0.0, 0.1818], ["N", 0.1667, 0.3333, 0.1818], ["N", 0.3333, 0.6667, 0.1818], ["N", 0.3333, 0.1667, 0.1818], ["N", 0.5, 0.5, 0.1818], ["N", 0.6667, 0.8333, 0.1818], ["N", 0.5, 0.0, 0.1818], ["N", 0.6667, 0.3333, 0.1818], ["N", 0.8333, 0.6667, 0.1818], ["N", 0.8333, 0.1667, 0.1818], ["Ga", 0.0, 0.5, 0.224], ["Ga", 0.1667, 0.8333, 0.224], ["Ga", 0.0, 0.0, 0.224], ["Ga", 0.1667, 0.3333, 0.224], ["Ga", 0.3333, 0.6667, 0.224], ["Ga", 0.3333, 0.1667, 0.224], ["Ga", 0.5, 0.5, 0.224], ["Ga", 0.6667, 0.8333, 0.224], ["Ga", 0.5, 0.0, 0.224], ["Ga", 0.6667, 0.3333, 0.224], ["Ga", 0.8333, 0.6667, 0.224], ["Ga", 0.8333, 0.1667, 0.224], ["N", 0.1667, 0.6667, 0.2378], ["N", 0.3333, 1.0, 0.2378], ["N", 0.1667, 0.1667, 0.2378], ["N", 0.3333, 0.5, 0.2378], ["N", 0.5, 0.8333, 0.2378], ["N", 0.5, 0.3333, 0.2378], ["N", 0.6667, 0.6667, 0.2378], ["N", 0.8333, 1.0, 0.2378], ["N", 0.6667, 0.1667, 0.2378], ["N", 0.8333, 0.5, 0.2378], ["N", 0.0, 0.8333, 0.2378], ["N", 1.0, 0.3333, 0.2378], ["H", 0.3333, 1.0, 0.2598], ["H", 0.1667, 0.1667, 0.2598], ["H", 0.3333, 0.5, 0.2598], ["H", 0.5, 0.8333, 0.2598], ["H", 0.6667, 0.6667, 0.2598], ["H", 0.6667, 0.1667, 0.2598], ["H", 0.8333, 0.5, 0.2598], ["H", 0.0, 0.8333, 0.2598], ["H", 1.0, 0.3333, 0.2598], ["O", 0.3745, 0.0656, 0.8661], ["O", 0.145, 0.8377, 0.8096], ["O", 0.8662, 0.839, 0.8029], ["Y", 0.0968, 0.6139, 0.8253], ["Y", 0.5058, 0.19, 0.9307], ["B", 0.2255, 0.8278, 0.7882], ["B", 0.7177, 0.2161, 0.8738], ["O", 0.6371, 0.316, 0.9607], ["O", 0.1369, 0.0728, 0.7627], ["O", 0.3271, 0.4441, 0.7687], ["Y", 0.7666, 0.6296, 0.7835], ["B", 0.3756, 0.1692, 0.8503], ["O", 0.3327, 0.4854, 0.6847], ["B", 0.4635, 0.6732, 0.8646], ["O", 0.7279, 0.9355, 0.7836], ["O", 0.2071, 0.3754, 0.6438], ["O", 0.9233, 0.0695, 0.8126], ["Y", 0.0651, 0.6075, 0.7409], ["B", 0.1934, 0.403, 0.759], ["O", 0.8871, 0.8842, 0.7287], ["O", 0.2498, 0.1475, 0.6988], ["O", 0.3338, 0.9437, 0.7755], ["O", 0.5194, 0.8306, 0.7575], ["O", 0.1015, 0.7186, 0.9161], ["O", 0.871, 0.5083, 0.8081], ["Y", 0.4277, 0.6165, 0.7351], ["O", 0.16, 0.4957, 0.9744], ["O", 0.188, 0.4836, 0.7351], ["O", 0.3456, 0.1786, 0.8222], ["O", 0.711, 0.1847, 0.6874], ["O", 0.0441, 0.9994, 0.6724], ["O", 0.4178, 0.7514, 0.9519], ["B", 0.3204, 0.8425, 0.7101], ["O", 0.6667, 0.8353, 0.6451], ["B", 0.1557, 0.4051, 0.8387], ["B", 0.7365, 0.2177, 0.6575], ["O", 0.3026, 0.1343, 0.9592], ["O", 0.219, 0.2438, 0.8946], ["Y", 0.3993, 0.4308, 0.8216], ["Y", 0.5693, 0.0422, 0.773], ["O", 0.3847, 0.6884, 0.8876], ["O", 0.4105, 0.9719, 0.6987], ["B", 0.1354, 0.8153, 0.937], ["Y", 0.4386, 0.5721, 0.9198], ["O", 0.6262, 0.5101, 0.8202], ["B", 0.1087, 0.1087, 0.691], ["O", 0.557, 0.5735, 0.9613], ["O", 0.4202, 0.2998, 0.8651], ["O", 0.4505, 0.3642, 0.9142], ["B", 0.4682, 0.8883, 0.9427], ["Y", 0.8044, 0.827, 0.6802], ["B", 0.7811, 0.7958, 0.9006], ["O", 0.5172, 0.7734, 0.8444], ["O", 0.1215, 0.7884, 0.6443], ["O", 0.0015, 0.2237, 0.9048], ["O", 0.3498, 0.1751, 0.6434], ["Y", 0.9684, 0.1183, 0.8606], ["O", 0.1932, 0.6943, 0.7805], ["O", 0.822, 0.7207, 0.8845], ["O", 0.3484, 0.6381, 0.6443], ["Y", 0.9345, 0.5993, 0.6669], ["Y", 0.4519, 0.9106, 0.8648], ["O", 0.0498, 0.1829, 0.7026], ["O", 0.8085, 0.1647, 0.644], ["B", 0.6644, 0.1989, 0.8239], ["O", 0.6114, 0.6311, 0.7079], ["O", 0.3489, 0.7365, 0.7072], ["O", 0.2247, 0.7607, 0.8607], ["Y", 0.1216, 0.028, 0.8094], ["O", 0.698, 0.2812, 0.849], ["B", 0.8344, 0.9411, 0.8021], ["Y", 0.7766, 0.0874, 0.9192], ["Y", 0.2987, 0.0584, 0.7404], ["B", 0.1691, 0.0385, 0.9497], ["O", 0.7338, 0.2601, 0.798], ["O", 0.6049, 0.6851, 0.7718], ["O", 0.8735, 0.4206, 0.7622], ["O", 0.6954, 0.9587, 0.6958], ["O", 0.4632, 0.4986, 0.6421], ["O", 0.5683, 0.0638, 0.8223], ["Y", 0.4259, 0.3441, 0.6746], ["Y", 0.4988, 0.8454, 0.6685], ["O", 0.6801, 0.7187, 0.9234], ["Y", 0.0944, 0.3969, 0.6847], ["O", 0.5245, 0.9444, 0.9156], ["O", 0.7571, 0.1304, 0.7336], ["O", 0.0731, 0.2981, 0.7688], ["O", 0.4392, 0.9631, 0.6419], ["B", 0.3635, 0.3056, 0.8916], ["O", 0.6943, 0.3055, 0.646], ["O", 0.2527, 0.5248, 0.8252], ["O", 0.4719, 0.9919, 0.9606], ["O", 0.6807, 0.5084, 0.7422], ["O", 0.196, 0.8272, 0.7196], ["O", 0.8083, 0.1283, 0.9622], ["O", 0.4816, 0.5597, 0.8682], ["O", 0.8154, 0.6792, 0.6452], ["B", 0.1421, 0.3021, 0.9064], ["O", 0.2104, 0.4387, 0.9144], ["O", 0.0178, 0.4796, 0.6461], ["O", 0.1462, 0.7911, 0.9645], ["O", 0.9544, 0.7298, 0.7529], ["O", 0.0602, 0.9911, 0.8547], ["O", 0.0489, 0.0194, 0.9608], ["O", 0.1671, 0.2878, 0.8372], ["B", 0.6449, 0.5314, 0.7155], ["O", 0.8203, 0.9311, 0.8972], ["Y", 0.7326, 0.5142, 0.859], ["B", 0.8308, 0.3989, 0.79], ["B", 0.3408, 0.5077, 0.653], ["Y", 0.9594, 0.0997, 0.7488], ["O", 0.9139, 0.7195, 0.7023], ["B", 0.617, 0.8113, 0.7715], ["Y", 0.2579, 0.9791, 0.6665], ["O", 0.6958, 0.2522, 0.9004], ["O", 0.9526, 0.4711, 0.7035], ["Y", 0.7222, 0.3306, 0.7257], ["O", 0.9569, 0.602, 0.8626], ["O", 0.6306, 0.4297, 0.6951], ["O", 0.813, 0.6925, 0.9613], ["O", 0.1631, 0.9488, 0.9267], ["B", 0.6901, 0.6597, 0.9498], ["B", 0.9218, 0.7808, 0.729], ["O", 0.5257, 0.1782, 0.7463], ["Y", 0.1411, 0.5762, 0.8911], ["B", 0.7215, 0.0833, 0.7058], ["O", 0.7514, 0.1153, 0.8696], ["O", 0.0538, 0.4127, 0.8546], ["Y", 0.0665, 0.8263, 0.8768]]}, "structure_after_r2scan": {"lattice_angstrom": [[9.567, 5.524, 0.0], [-9.567, 5.524, 0.0], [0.0, 0.0, 46.381]], "sites_fractional": [["Ga", 0.0041, 0.4967, 0.6079], ["Ga", 0.157, 0.8217, 0.6055], ["Ga", 0.9998, 0.9997, 0.599], ["Ga", 0.1673, 0.3376, 0.6051], ["Ga", 0.3327, 0.662, 0.6046], ["Ga", 0.3364, 0.1684, 0.6045], ["Ga", 0.4961, 0.5, 0.6036], ["Ga", 0.6623, 0.8294, 0.6058], ["Ga", 0.488, 0.9948, 0.6041], ["Ga", 0.6702, 0.3291, 0.6061], ["Ga", 0.8264, 0.6686, 0.6058], ["Ga", 0.8279, 0.1652, 0.6052], ["N", 0.1659, 0.6615, 0.5913], ["N", 0.3214, 0.9955, 0.5905], ["N", 0.167, 0.169, 0.5918], ["N", 0.3307, 0.4977, 0.589], ["N", 0.4974, 0.8315, 0.591], ["N", 0.5054, 0.335, 0.5918], ["N", 0.6618, 0.6654, 0.5904], ["N", 0.8316, 0.9995, 0.5918], ["N", 0.6599, 0.1608, 0.5908], ["N", 0.8357, 0.5013, 0.5933], ["N", 0.9947, 0.831, 0.5904], ["N", 0.9966, 0.3292, 0.5916], ["Ga", 0.1666, 0.6654, 0.5494], ["Ga", 0.3315, 0.999, 0.549], ["Ga", 0.1683, 0.1688, 0.5487], ["Ga", 0.3332, 0.5003, 0.5482], ["Ga", 0.4994, 0.8328, 0.5492], ["Ga", 0.5019, 0.3342, 0.5494], ["Ga", 0.6661, 0.6667, 0.5489], ["Ga", 0.8314, 1.0, 0.5488], ["Ga", 0.6653, 0.166, 0.5491], ["Ga", 0.8343, 0.5003, 0.5504], ["Ga", 0.9995, 0.8316, 0.5484], ["Ga", 0.9998, 0.3336, 0.5496], ["N", 0.0, 0.5, 0.5351], ["N", 0.1667, 0.8333, 0.5351], ["N", 0.0, 0.0, 0.5351], ["N", 0.1667, 0.3333, 0.5351], ["N", 0.3333, 0.6667, 0.5351], ["N", 0.3333, 0.1667, 0.5351], ["N", 0.5, 0.5, 0.5351], ["N", 0.6667, 0.8333, 0.5351], ["N", 0.5, 0.0, 0.5351], ["N", 0.6667, 0.3333, 0.5351], ["N", 0.8333, 0.6667, 0.5351], ["N", 0.8333, 0.1667, 0.5351], ["Ga", 0.0, 0.5, 0.4929], ["Ga", 0.1667, 0.8333, 0.4929], ["Ga", 0.0, 0.0, 0.4929], ["Ga", 0.1667, 0.3333, 0.4929], ["Ga", 0.3333, 0.6667, 0.4929], ["Ga", 0.3333, 0.1667, 0.4929], ["Ga", 0.5, 0.5, 0.4929], ["Ga", 0.6667, 0.8333, 0.4929], ["Ga", 0.5, 0.0, 0.4929], ["Ga", 0.6667, 0.3333, 0.4929], ["Ga", 0.8333, 0.6667, 0.4929], ["Ga", 0.8333, 0.1667, 0.4929], ["N", 0.1667, 0.6667, 0.4791], ["N", 0.3333, 1.0, 0.4791], ["N", 0.1667, 0.1667, 0.4791], ["N", 0.3333, 0.5, 0.4791], ["N", 0.5, 0.8333, 0.4791], ["N", 0.5, 0.3333, 0.4791], ["N", 0.6667, 0.6667, 0.4791], ["N", 0.8333, 1.0, 0.4791], ["N", 0.6667, 0.1667, 0.4791], ["N", 0.8333, 0.5, 0.4791], ["N", 0.0, 0.8333, 0.4791], ["N", 1.0, 0.3333, 0.4791], ["Ga", 0.1667, 0.6667, 0.4369], ["Ga", 0.3333, 1.0, 0.4369], ["Ga", 0.1667, 0.1667, 0.4369], ["Ga", 0.3333, 0.5, 0.4369], ["Ga", 0.5, 0.8333, 0.4369], ["Ga", 0.5, 0.3333, 0.4369], ["Ga", 0.6667, 0.6667, 0.4369], ["Ga", 0.8333, 1.0, 0.4369], ["Ga", 0.6667, 0.1667, 0.4369], ["Ga", 0.8333, 0.5, 0.4369], ["Ga", 0.0, 0.8333, 0.4369], ["Ga", 1.0, 0.3333, 0.4369], ["N", 0.0, 0.5, 0.4231], ["N", 0.1667, 0.8333, 0.4231], ["N", 0.0, 0.0, 0.4231], ["N", 0.1667, 0.3333, 0.4231], ["N", 0.3333, 0.6667, 0.4231], ["N", 0.3333, 0.1667, 0.4231], ["N", 0.5, 0.5, 0.4231], ["N", 0.6667, 0.8333, 0.4231], ["N", 0.5, 0.0, 0.4231], ["N", 0.6667, 0.3333, 0.4231], ["N", 0.8333, 0.6667, 0.4231], ["N", 0.8333, 0.1667, 0.4231], ["Ga", 0.0, 0.5, 0.3809], ["Ga", 0.1667, 0.8333, 0.3809], ["Ga", 0.0, 0.0, 0.3809], ["Ga", 0.1667, 0.3333, 0.3809], ["Ga", 0.3333, 0.6667, 0.3809], ["Ga", 0.3333, 0.1667, 0.3809], ["Ga", 0.5, 0.5, 0.3809], ["Ga", 0.6667, 0.8333, 0.3809], ["Ga", 0.5, 0.0, 0.3809], ["Ga", 0.6667, 0.3333, 0.3809], ["Ga", 0.8333, 0.6667, 0.3809], ["Ga", 0.8333, 0.1667, 0.3809], ["N", 0.1667, 0.6667, 0.3671], ["N", 0.3333, 1.0, 0.3671], ["N", 0.1667, 0.1667, 0.3671], ["N", 0.3333, 0.5, 0.3671], ["N", 0.5, 0.8333, 0.3671], ["N", 0.5, 0.3333, 0.3671], ["N", 0.6667, 0.6667, 0.3671], ["N", 0.8333, 1.0, 0.3671], ["N", 0.6667, 0.1667, 0.3671], ["N", 0.8333, 0.5, 0.3671], ["N", 0.0, 0.8333, 0.3671], ["N", 1.0, 0.3333, 0.3671], ["H", 0.3333, 1.0, 0.3452], ["H", 0.1667, 0.1667, 0.3452], ["H", 0.3333, 0.5, 0.3452], ["H", 0.5, 0.8333, 0.3452], ["H", 0.6667, 0.6667, 0.3452], ["H", 0.6667, 0.1667, 0.3452], ["H", 0.8333, 0.5, 0.3452], ["H", 0.0, 0.8333, 0.3452], ["H", 1.0, 0.3333, 0.3452], ["Ga", 0.0203, 0.5016, 0.9997], ["Ga", 0.1675, 0.8339, 0.0007], ["Ga", 0.0078, 0.0068, 0.9995], ["Ga", 0.1654, 0.3531, 0.0004], ["Ga", 0.3242, 0.6587, 0.9928], ["Ga", 0.3333, 0.1726, 0.0015], ["Ga", 0.511, 0.5066, 0.0008], ["Ga", 0.6683, 0.8357, 0.007], ["Ga", 0.4967, 0.9989, 0.0005], ["Ga", 0.6693, 0.3318, 0.9986], ["Ga", 0.8401, 0.6708, 0.9996], ["Ga", 0.8252, 0.1578, 0.9998], ["N", 0.1753, 0.6741, 0.0145], ["N", 0.332, 0.0036, 0.0142], ["N", 0.1689, 0.1807, 0.0132], ["N", 0.3456, 0.5081, 0.0128], ["N", 0.4978, 0.8313, 0.0129], ["N", 0.5041, 0.3374, 0.0136], ["N", 0.6741, 0.6706, 0.0153], ["N", 0.8395, 0.9985, 0.0147], ["N", 0.6627, 0.164, 0.0142], ["N", 0.8429, 0.5018, 0.0109], ["N", 0.0028, 0.8376, 0.0138], ["N", 0.9883, 0.3234, 0.0151], ["Ga", 0.1686, 0.6677, 0.0558], ["Ga", 0.3329, 0.9999, 0.056], ["Ga", 0.1668, 0.1692, 0.0555], ["Ga", 0.3353, 0.5023, 0.0551], ["Ga", 0.4968, 0.8321, 0.0556], ["Ga", 0.5007, 0.3337, 0.0557], ["Ga", 0.6677, 0.666, 0.0571], ["Ga", 0.836, 0.0016, 0.0567], ["Ga", 0.6661, 0.1665, 0.0557], ["Ga", 0.8353, 0.4998, 0.0545], ["Ga", 0.0004, 0.8339, 0.0557], ["Ga", 0.9981, 0.3319, 0.0564], ["N", 0.0, 0.5, 0.0698], ["N", 0.1667, 0.8333, 0.0698], ["N", 0.0, 0.0, 0.0698], ["N", 0.1667, 0.3333, 0.0698], ["N", 0.3333, 0.6667, 0.0698], ["N", 0.3333, 0.1667, 0.0698], ["N", 0.5, 0.5, 0.0698], ["N", 0.6667, 0.8333, 0.0698], ["N", 0.5, 0.0, 0.0698], ["N", 0.6667, 0.3333, 0.0698], ["N", 0.8333, 0.6667, 0.0698], ["N", 0.8333, 0.1667, 0.0698], ["Ga", 0.0, 0.5, 0.112], ["Ga", 0.1667, 0.8333, 0.112], ["Ga", 0.0, 0.0, 0.112], ["Ga", 0.1667, 0.3333, 0.112], ["Ga", 0.3333, 0.6667, 0.112], ["Ga", 0.3333, 0.1667, 0.112], ["Ga", 0.5, 0.5, 0.112], ["Ga", 0.6667, 0.8333, 0.112], ["Ga", 0.5, 0.0, 0.112], ["Ga", 0.6667, 0.3333, 0.112], ["Ga", 0.8333, 0.6667, 0.112], ["Ga", 0.8333, 0.1667, 0.112], ["N", 0.1667, 0.6667, 0.1258], ["N", 0.3333, 1.0, 0.1258], ["N", 0.1667, 0.1667, 0.1258], ["N", 0.3333, 0.5, 0.1258], ["N", 0.5, 0.8333, 0.1258], ["N", 0.5, 0.3333, 0.1258], ["N", 0.6667, 0.6667, 0.1258], ["N", 0.8333, 1.0, 0.1258], ["N", 0.6667, 0.1667, 0.1258], ["N", 0.8333, 0.5, 0.1258], ["N", 0.0, 0.8333, 0.1258], ["N", 1.0, 0.3333, 0.1258], ["Ga", 0.1667, 0.6667, 0.168], ["Ga", 0.3333, 1.0, 0.168], ["Ga", 0.1667, 0.1667, 0.168], ["Ga", 0.3333, 0.5, 0.168], ["Ga", 0.5, 0.8333, 0.168], ["Ga", 0.5, 0.3333, 0.168], ["Ga", 0.6667, 0.6667, 0.168], ["Ga", 0.8333, 1.0, 0.168], ["Ga", 0.6667, 0.1667, 0.168], ["Ga", 0.8333, 0.5, 0.168], ["Ga", 0.0, 0.8333, 0.168], ["Ga", 1.0, 0.3333, 0.168], ["N", 0.0, 0.5, 0.1818], ["N", 0.1667, 0.8333, 0.1818], ["N", 0.0, 0.0, 0.1818], ["N", 0.1667, 0.3333, 0.1818], ["N", 0.3333, 0.6667, 0.1818], ["N", 0.3333, 0.1667, 0.1818], ["N", 0.5, 0.5, 0.1818], ["N", 0.6667, 0.8333, 0.1818], ["N", 0.5, 0.0, 0.1818], ["N", 0.6667, 0.3333, 0.1818], ["N", 0.8333, 0.6667, 0.1818], ["N", 0.8333, 0.1667, 0.1818], ["Ga", 0.0, 0.5, 0.224], ["Ga", 0.1667, 0.8333, 0.224], ["Ga", 0.0, 0.0, 0.224], ["Ga", 0.1667, 0.3333, 0.224], ["Ga", 0.3333, 0.6667, 0.224], ["Ga", 0.3333, 0.1667, 0.224], ["Ga", 0.5, 0.5, 0.224], ["Ga", 0.6667, 0.8333, 0.224], ["Ga", 0.5, 0.0, 0.224], ["Ga", 0.6667, 0.3333, 0.224], ["Ga", 0.8333, 0.6667, 0.224], ["Ga", 0.8333, 0.1667, 0.224], ["N", 0.1667, 0.6667, 0.2378], ["N", 0.3333, 1.0, 0.2378], ["N", 0.1667, 0.1667, 0.2378], ["N", 0.3333, 0.5, 0.2378], ["N", 0.5, 0.8333, 0.2378], ["N", 0.5, 0.3333, 0.2378], ["N", 0.6667, 0.6667, 0.2378], ["N", 0.8333, 1.0, 0.2378], ["N", 0.6667, 0.1667, 0.2378], ["N", 0.8333, 0.5, 0.2378], ["N", 0.0, 0.8333, 0.2378], ["N", 1.0, 0.3333, 0.2378], ["H", 0.3333, 1.0, 0.2598], ["H", 0.1667, 0.1667, 0.2598], ["H", 0.3333, 0.5, 0.2598], ["H", 0.5, 0.8333, 0.2598], ["H", 0.6667, 0.6667, 0.2598], ["H", 0.6667, 0.1667, 0.2598], ["H", 0.8333, 0.5, 0.2598], ["H", 0.0, 0.8333, 0.2598], ["H", 1.0, 0.3333, 0.2598], ["O", 0.3413, 0.0094, 0.865], ["O", 0.1276, 0.8215, 0.8151], ["O", 0.8493, 0.8238, 0.8022], ["Y", 0.1054, 0.5768, 0.8245], ["Y", 0.4959, 0.1712, 0.9321], ["B", 0.2023, 0.816, 0.7918], ["B", 0.7016, 0.1858, 0.8756], ["O", 0.6321, 0.3031, 0.9609], ["O", 0.1185, 0.0664, 0.7636], ["O", 0.3078, 0.4214, 0.7574], ["Y", 0.7464, 0.6159, 0.7818], ["B", 0.3541, 0.1243, 0.8515], ["O", 0.327, 0.4838, 0.6848], ["B", 0.4624, 0.6412, 0.8662], ["O", 0.7151, 0.9253, 0.7829], ["O", 0.1992, 0.3775, 0.6439], ["O", 0.9036, 0.0514, 0.8146], ["Y", 0.043, 0.6001, 0.7414], ["B", 0.1761, 0.3981, 0.7527], ["O", 0.8863, 0.8866, 0.7261], ["O", 0.2357, 0.1415, 0.699], ["O", 0.3064, 0.9345, 0.7787], ["O", 0.5022, 0.8218, 0.7577], ["O", 0.1474, 0.7453, 0.9124], ["O", 0.8715, 0.483, 0.814], ["Y", 0.4177, 0.6107, 0.7315], ["O", 0.1557, 0.4883, 0.9745], ["O", 0.1703, 0.4913, 0.7315], ["O", 0.342, 0.1514, 0.8234], ["O", 0.6954, 0.1779, 0.6872], ["O", 0.0357, 0.0053, 0.67], ["O", 0.4136, 0.7354, 0.9541], ["B", 0.3096, 0.8369, 0.7099], ["O", 0.6616, 0.8371, 0.6446], ["B", 0.1551, 0.3668, 0.8369], ["B", 0.7317, 0.2171, 0.6579], ["O", 0.3063, 0.1399, 0.9618], ["O", 0.191, 0.2166, 0.8947], ["Y", 0.4038, 0.3933, 0.8275], ["Y", 0.544, 0.0275, 0.7739], ["O", 0.3912, 0.6646, 0.8895], ["O", 0.3929, 0.9693, 0.6989], ["B", 0.1565, 0.8267, 0.9352], ["Y", 0.4289, 0.538, 0.9212], ["O", 0.6271, 0.4872, 0.8198], ["B", 0.0984, 0.1099, 0.6899], ["O", 0.5554, 0.556, 0.9612], ["O", 0.3928, 0.2453, 0.869], ["O", 0.4188, 0.328, 0.9164], ["B", 0.4599, 0.8697, 0.944], ["Y", 0.8019, 0.8285, 0.6785], ["B", 0.7812, 0.7664, 0.8986], ["O", 0.5266, 0.7424, 0.8467], ["O", 0.115, 0.7913, 0.6436], ["O", 0.9806, 0.2053, 0.9066], ["O", 0.3461, 0.1779, 0.6438], ["Y", 0.9571, 0.0921, 0.8624], ["O", 0.1693, 0.6842, 0.7819], ["O", 0.8274, 0.6988, 0.8817], ["O", 0.3467, 0.6382, 0.6442], ["Y", 0.8823, 0.5597, 0.6678], ["Y", 0.4629, 0.8841, 0.8653], ["O", 0.0404, 0.184, 0.7019], ["O", 0.8054, 0.1658, 0.6446], ["B", 0.6544, 0.177, 0.8251], ["O", 0.6085, 0.6308, 0.7052], ["O", 0.3463, 0.7379, 0.7051], ["O", 0.2442, 0.7264, 0.8563], ["Y", 0.1077, 0.0207, 0.8099], ["O", 0.6904, 0.2558, 0.8507], ["B", 0.8181, 0.9264, 0.802], ["Y", 0.7632, 0.0531, 0.9204], ["Y", 0.2769, 0.0459, 0.7411], ["B", 0.1771, 0.0421, 0.9509], ["O", 0.7151, 0.2443, 0.799], ["O", 0.5927, 0.6772, 0.7694], ["O", 0.8393, 0.4261, 0.7651], ["O", 0.6876, 0.956, 0.6963], ["O", 0.4554, 0.4919, 0.6424], ["O", 0.5605, 0.0413, 0.8234], ["Y", 0.418, 0.3418, 0.6756], ["Y", 0.4945, 0.8481, 0.668], ["O", 0.6743, 0.6793, 0.9205], ["Y", 0.0852, 0.4, 0.6849], ["O", 0.5175, 0.9195, 0.9169], ["O", 0.7405, 0.1258, 0.7339], ["O", 0.0536, 0.3021, 0.7645], ["O", 0.4386, 0.9686, 0.6419], ["B", 0.3338, 0.2651, 0.8937], ["O", 0.6983, 0.3128, 0.6463], ["O", 0.2542, 0.4813, 0.8221], ["O", 0.4575, 0.9738, 0.9609], ["O", 0.6575, 0.4974, 0.7405], ["O", 0.1875, 0.8154, 0.7222], ["O", 0.7836, 0.093, 0.9636], ["O", 0.4616, 0.5164, 0.8693], ["O", 0.8074, 0.6795, 0.6444], ["B", 0.1214, 0.2806, 0.9078], ["O", 0.1975, 0.4157, 0.9164], ["O", 0.008, 0.4826, 0.6473], ["O", 0.1396, 0.7832, 0.9626], ["O", 0.9362, 0.7253, 0.7523], ["O", 0.0511, 0.9714, 0.855], ["O", 0.0521, 0.0161, 0.9607], ["O", 0.1563, 0.244, 0.835], ["B", 0.6399, 0.531, 0.7133], ["O", 0.8145, 0.9019, 0.8977], ["Y", 0.7649, 0.5037, 0.8558], ["B", 0.8121, 0.386, 0.793], ["B", 0.3348, 0.5059, 0.6531], ["Y", 0.9456, 0.0942, 0.7481], ["O", 0.9047, 0.7124, 0.7014], ["B", 0.603, 0.8029, 0.7705], ["Y", 0.2479, 0.9777, 0.6658], ["O", 0.679, 0.2221, 0.9018], ["O", 0.9256, 0.4547, 0.705], ["Y", 0.7012, 0.319, 0.727], ["O", 0.9821, 0.581, 0.865], ["O", 0.6371, 0.4341, 0.6924], ["O", 0.8113, 0.6832, 0.9608], ["O", 0.1884, 0.9641, 0.9278], ["B", 0.6874, 0.6395, 0.9486], ["B", 0.9122, 0.7775, 0.7276], ["O", 0.5034, 0.1653, 0.7474], ["Y", 0.1468, 0.5644, 0.8915], ["B", 0.7092, 0.0794, 0.706], ["O", 0.7288, 0.0798, 0.8714], ["O", 0.0653, 0.3851, 0.8548], ["Y", 0.1031, 0.8215, 0.8689]]}, "definitions": "The barrier for holes is the channel's valence edge less the insulator's, and that for electrons is the insulator's conduction edge less the channel's. By our own rule, the glass's valence edge passes over one filled level for every 20 anions, which in oxides usually puts it 0.2 to 0.7 eV under the highest, and with nitrogen can put it further. Its conduction edge passes over up to as many empty levels that are spread over fewer than ten atoms.", "run_times": ["r²SCAN and HSE06 on the channel's crystal (4 atoms): 11 s on 16 vCPUs (Intel Xeon).", "melt, quench and vibrations of the glass with PET-MAD, 6 runs (110 atoms): 955 to 2,350 s each on 4 vCPUs (AMD EPYC, Intel Xeon).", "r²SCAN relaxation of the glass in the DFT code, 6 runs (110 atoms): 108 to 601 s each on 16 vCPUs (AMD EPYC, Intel Xeon).", "levels of the glass in the DFT code, once with HSE06 and twice with dielectric-dependent PBE0, 6 runs (110 atoms): 161 to 484 s each on 16 vCPUs (AMD EPYC, Intel Xeon).", "melt and quench of the insulator on the channel with PET-MAD, 10 runs (297 atoms): 706 to 1,628 s each on 16 vCPUs (AMD EPYC, Intel Xeon).", "r²SCAN relaxation of the stack in the DFT code, 10 runs (387 atoms): 352 to 535 s each on 16 vCPUs (AMD EPYC, Intel Xeon)."]}